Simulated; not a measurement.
{"formula": "Y3InN", "space_group": "Pm-3m", "property": "plasma frequency and Fermi velocity", "method": {"name": "r²SCAN", "program": "The DFT code and BoltzTraP2 26.3.1", "known_error": "In our tests on 28 metals, its plasma frequencies missed the measured ones by 13% in the median and were mostly too high, most of all in the magnets Fe and FeSn, at 1.7 and 2.6 times the measured."}, "notes": ["BoltzTraP2 interpolated the bands from 85 irreducible k-points. The sums over the Fermi surface are at 300 K, without spin–orbit coupling. The plasma frequency is Drude's, unscreened. All electrons are taken to have one mean free path λ, which isn't calculated. Correlations that make electrons heavier are left out."], "values": {"plasma_frequency_eV": 3.13, "rms_fermi_velocity_1e5_m_per_s": 4.61, "resistivity_times_mean_free_path_1e-16_ohm_m2": 23.1}, "structure": {"cell": {"a": 4.81}, "sites": [["Y", "3c", 0, 0.5, 0.5], ["In", "1a", 0, 0, 0], ["N", "1b", 0.5, 0.5, 0.5]], "relaxed_in": "r²SCAN", "starting_structure": "a calculated one, made by putting other elements into a structure from the Materials Project or the Crystallography Open Database and relaxing it with the learned potential PET-OMat"}, "ground_state": {"method": "r²SCAN", "program": "dft", "energy_above_hull_meV_per_atom": 0, "magnetic_order": "none"}, "run_times": {"this_property": ["r²SCAN single point with band energies, 3 runs (5 atoms, 500 k-points): from 5 s (bands at 40 k-points) to 11 s (bands at 320 k-points) on 4 vCPUs (AMD EPYC), summing to 21 s.", "BoltzTraP2, band interpolation and Boltzmann transport, 2 runs (5 atoms, 2 bands): 3 s (40 irreducible k-points) and 3 s (85 irreducible k-points) on 4 vCPUs (AMD EPYC).", "Together these used 1.8 vCPU-minutes."]}}